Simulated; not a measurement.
{"formula": "Cu2HfTeSe2", "space_group": "C2/m", "property": "refractive index and optical absorption", "method": {"name": "r²SCAN by independent particles, moved to HSE06's gap, without excitons, local fields, phonons or spin–orbit coupling", "program": "dft", "known_error": "In our tests on 54 crystals with direct gaps over 1.2 eV, it missed the refractive index measured below the gap by 3% on average, while Abbe numbers were about a quarter too high, and absorption near the edge was often only half the measured."}, "notes": ["The onsets share the error of HSE06's gap. In our tests on nine compounds of Cu with an early transition metal, HSE06 was usually too wide, by 0.3 eV on average, and in two such oxides of Ag it was within 0.25.", "Coordinates of k are in the reciprocal axes of the conventional cell.", "The remaining notes are on the crystal's structure and ground state.", "r²SCAN puts Cu's and Ag's filled d levels too high, so such a compound's gap is typically 0.6 to 1.1 eV too narrow, and can close."], "caution": "Some of these results are doubtful; see the notes after them.", "structure": {"cell": {"a": 19.393, "b": 3.924, "c": 6.969, "beta": 96.69}, "sites": [["Cu", "4i", 0.0446, 0, 0.1561], ["Cu", "4i", 0.2871, 0, 0.5626], ["Hf", "4i", 0.3504, 0, 0.9489], ["Te", "4i", 0.4193, 0, 0.6214], ["Se", "4i", 0.0871, 0, 0.8462], ["Se", "4i", 0.2468, 0, 0.2156]], "relaxed_in": "r²SCAN", "starting_structure": "a calculated one from the Open Quantum Materials Database"}, "values": {"refractive_index_at_long_wavelengths": 3.23, "electronic_permittivity": 10.4, "refractive_index_at_589_nm": 3.88, "refractive_index_at_589_nm_by_polarisation": {"at 19° from a": 3.68, "along b": 3.74, "at 12° from c": 4.22}, "birefringence_at_long_wavelengths": 0.162, "birefringence_at_589_nm": 0.545, "abbe_number": null, "onset_of_direct_absorption_at_1_per_μm_eV": 1.22, "onset_above_band_gap_eV": 0.47, "onset_of_direct_absorption_at_10_per_μm_eV": 2.02, "direct_absorption_at_589_nm_per_μm": 11, "efficiency_of_an_ideal_solar_cell_0.5_μm_thick_by_direct_absorption_percent": 17.0}, "ground_state": {"method": "r²SCAN", "program": "dft", "energy_above_hull_meV_per_atom": 70, "magnetic_order": "none"}, "notes_on_the_results": {"notes": ["Every transition is moved up by 0.49 eV, which makes the least direct gap 0.87 eV, as in HSE06. The band gap in HSE06 is 0.75 eV, and without phonons nothing is absorbed between the two.", "The transition across r²SCAN's least direct gap, at the zone-boundary point k = (1, 0, 0), is forbidden or nearly so: its Kane energy 2|p|²/m is under 0.01 eV. The first transition at that point whose mean Kane energy is 1 eV or more lies 0.91 eV higher.", "Direct absorption that is under 1 per μm, but can still matter in a thick piece, begins at the least direct gap of 0.87 eV.", "Some polarisation reaches 1 per μm at 1.07 eV, and at 1.52 eV all of them do, a spread of 0.45 eV. The first polarisation lies along b and the last at 32° from c, 90° apart.", "Up to 8 eV, the mean ε₂, smoothed by 0.1 eV, has peaks of 11 at 3.1 eV and 8.9 at 6.0 eV.", "Light of 589 nm lies above the direct gap, so the index there is the real part of a complex one, which we haven't tested and which can change fast with the wavelength. The mean index rises by 0.1084 from 656 to 486 nm, for an Abbe number of 26.6, which doesn't count, since the crystal absorbs at or near those wavelengths.", "Sunlight (AM1.5G) offers 57.6 mA/cm² above the band gap of 0.75 eV, of which a film 500 nm thick on a mirror, with no reflection at its front, absorbs 40.0 by direct transitions. With only the radiative loss of a perfect absorber with that gap, a film's efficiency would be 17.0%. That is as uncertain as the absorption near the edge.", "The shift exceeds the gap that it corrects, so the strength of the absorption near the edge is uncertain. If p, d or f levels of Te form a band edge, spin–orbit coupling mixes them, which can brighten a weak or forbidden transition, though not one that parity forbids, and can shrink the spread between polarisations."]}, "run_times": {"this_property": ["HSE06 single point with band energies, 2 runs (12 atoms, 64 k-points): 64 s (bands at 4 k-points) and 76 s (bands at 5 k-points) on 16 vCPUs (Intel Xeon).", "HSE06 single point (12 atoms, 64 k-points): 43 s on 16 vCPUs (Intel Xeon).", "r²SCAN single point with independent-particle optics (12 atoms, 135 k-points, 172 bands, k·p interpolation between the k-points): 2.7 min on 4 vCPUs (Intel Xeon).", "r²SCAN single point with independent-particle optics (12 atoms, 135 k-points, 1 k-point for the optics, 26 empty bands): 89 s on 4 vCPUs (Intel Xeon).", "Together these used 66 vCPU-minutes."]}}